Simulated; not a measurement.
{"formula": "Ca2Hf7O16", "space_group": "R-3", "property": "point defect", "of": {"defect": "Li on Ca's site"}, "method": {"name": "r²SCAN supercell at one k-point, searched from several starting structures in PBEsol, corrected for its size, and set against HSE06's band edges", "program": "VASP 6.6.1, with our DFT code for the band edges and the permittivity, and pydefect 0.10.1 for the correction", "known_error": "Twenty-four acceptors' levels were 0.26 eV from measured ones on average, and mostly too deep; formation energies were 0.5 eV off for Schottky and Frenkel pairs, nearly all in halides, and a like calculation of neutral oxygen vacancies was 0.8 eV off."}, "notes": ["Charges from +3 to −1 were calculated, in a supercell of 75 atoms whose images lie 9.5 Å apart. There, at one mean-value k-point, away from Γ, VASP relaxed 20 defect structures with PBEsol, and then, with r²SCAN, the best at each charge that the defect held. A relaxation stops, often at its first step in the second functional, once it is predicted to gain under 4 meV more in the first or 8 meV in the second, and that gain is counted. One that runs out of steps may have up to 50 meV left. The size correction (after Kumagai and Oba) uses a static permittivity of 18.3 to 18.9 by axis.", "This Li has no valence electron left to give once the defect's charge is −1, so at +1 the further holes are on the host's atoms. Only the nearest neighbours are listed, so longer bonds may be left out. HSE06 often makes so wide a gap too narrow, by a few tenths of an eV or, in the widest, by over 2 eV, so levels may lie further from one edge or both than is given, and one just inside the true gap may be missed. The edges' error also passes into the formation energies of charged states, and of those with a shallow or localised carrier.", "The remaining notes are on the crystal's structure and ground state.", "The gap in r²SCAN is typically 20 to 30% too narrow, by our tests."], "caution": "Some of these results are doubtful; see the notes after them.", "structure": {"cell": {"a": 6.327, "c": 26.355}, "sites": [["Ca", "6c", 0, 0, 0.3333], ["Hf", "3a", 0, 0, 0], ["Hf", "18f", 0.0016, 0.3725, 0.8859], ["O", "6c", 0, 0, 0.238], ["O", "6c", 0, 0, 0.4263], ["O", "18f", 0.0076, 0.2882, 0.9596], ["O", "18f", 0.0135, 0.2876, 0.1361]], "relaxed_in": "r²SCAN", "starting_structure": "a calculated one from the Materials Project"}, "values": {"host_band_gap_eV": 5.98, "stable_charges": [2, 1, -1], "further_charges_may_be_stable": true, "transition_levels": [{"charges": "+2/+1", "above_valence_band_eV": 0.84, "below_conduction_band_eV": 5.14}, {"charges": "+1/-1", "above_valence_band_eV": 1.07, "below_conduction_band_eV": 4.9}], "formation_energy_with_fermi_level_at_valence_band_top_eV": {"+2": 0.25, "+1": 1.09, "-1": 3.24}, "formation_energy_with_fermi_level_in_mid_gap_eV": 0.25, "growth_for_these_energies": {"favours_the_defect": "most", "chemical_potentials_from_elements_at_0_K_eV": {"Li": -2.77, "Ca": -5.76}, "in_equilibrium_with": ["O₂ gas at 1000 K and 1 bar", "solid HfO₂ from the Materials Project", "solid CaHfO₃ from the Materials Project", "solid Li₂HfO₃ from the Materials Project"]}, "unpaired_electrons": {"+2": 1, "+1": 0, "-1": 0}}, "ground_state": {"method": "r²SCAN", "program": "our DFT code", "energy_above_hull_meV_per_atom": 3, "magnetic_order": "none"}, "notes_on_the_results": {"notes": ["Aligned by the mean electrostatic potential, HSE06's valence-band top lies 0.70 eV below r²SCAN's, and its conduction-band bottom 0.42 eV above r²SCAN's, whose gap is 4.86 eV with the supercell's settings. These values leave out spin–orbit coupling, which hardly changes the ground state's gap. Unless it is said below, a deep level stays put while those edges move, so its depth changes by that edge's shift.", "The level (+1/−1) takes more than one electron at once, but there the charge 0 lies 0.03 eV higher with its hole self-trapped (and its self-interaction taken out), so near that a negative U isn't shown.", "At a charge of −1, it has 4 O at 2.09 to 2.46 Å, where Ca had 8 O at 2.45 to 2.55 Å (of which 4 O are now 2.95 to 3.25 Å away), and lies 0.7 Å off the site. At a charge of +1, it has 4 O at 2.00 to 2.39 Å, where Ca had 8 O at 2.45 to 2.55 Å (of which 4 O are now 2.76 to 3.13 Å away), and lies 0.5 Å off the site, and one O atom has moved 1.8 Å off its site, and two O have formed a bond of 1.51 Å. At a charge of +2, with one unpaired electron and 86% of the atoms' spin on two O, it has 6 O at 2.01 to 2.75 Å, where Ca had 8 O at 2.45 to 2.55 Å (of which 2 O are now 3.02 Å away), and lies 0.6 Å off the site, and one O atom has moved 1.7 Å off its site, and two O have formed a bond of 1.36 Å.", "These energies put the crystal 3 meV per atom above its competing phases of other formulas, which is within the functional's error, so it is taken as level with them, which narrows the chemical potentials' range or fixes them.", "The following capture's numbers are only for information, and aren't settled, since one of its two states is never stable. At a charge of 0 the defect can capture an electron from the conduction-band bottom, which frees 4.93 eV. The atoms then move, by 4.0 amu^½ Å in mass-weighted distance, and give 1.27 eV to phonons, so the emission peaks at 3.65 eV. Of that relaxation, 0.36 eV is the correction for the cell's size, mostly for the ions' polarisation beyond it. The motion and its forces are only those within the cell. By the forces that set off that motion, the phonons' mean energy is 49 meV, and so the Huang–Rhys factor is 26. That makes the band 0.59 eV wide at half its height in the cold, and 0.68 eV at 300 K. The two states' parabolas cross 2.6 eV up, which is the classical barrier to capture without light. Any error in HSE06's gap passes into these energies. This capture is at the level (0/−1), 1.05 eV above the valence-band top and 4.93 eV below the conduction-band bottom. That isn't among the levels above, since the state at a charge of 0 misses being stable by 0.03 eV where it comes nearest. In that state the hole traps itself. 76% of its orbital is on one O. The O's 2 bonds to Hf, of 2.01 to 2.08 Å, lengthen by 0.11 Å, its bond to Li, of 2.09 Å, lengthens by 1.10 Å, and its bond to Ca, of 2.59 Å, lengthens by 0.04 Å. The O moves 0.37 Å relative to those neighbours.", "With the Fermi level at the valence-band top, the formation energy is 2.19 eV at a charge of 0. By these runs that charge is never stable.", "O₂ is taken as no richer than at 1000 K and 1 bar, and all else is at 0 K. With the Fermi level less than 2.73 eV below the conduction-band bottom its energy is below zero, so it would form until it had pushed the Fermi level back."]}, "run_times": {"this_property": ["Our DFT code, r²SCAN single point (25 atoms, 32 k-points): 12 s on 4 vCPUs (Intel Xeon 6975P-C).", "Our DFT code, HSE06 single point with band energies (25 atoms, 25 k-points, bands at 2 k-points): 86 s on 16 vCPUs (AMD EPYC).", "Our DFT code, r²SCAN single point with band energies (25 atoms, 81 k-points, bands at 4 k-points): 24 s on 4 vCPUs (Intel Xeon 6975P-C).", "Our DFT code, r²SCAN DFPT Γ-point phonons, permittivity and Born charges with their ground state (25 atoms, 32 k-points, further k-points of its own for the field's response): 3.0 min on 4 vCPUs (AMD EPYC 9R45).", "pydefect, finite-size charge corrections, 32 runs: 2 to 4 s each on 4 vCPUs (AMD EPYC), summing to 80 s.", "Its runs, timed or not, include those on the perfect crystal, and any on an element, but not those behind its hull of competing phases."]}}